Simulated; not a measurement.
{"property": "adsorption energy beyond DFT", "adsorbate": "H2O", "adsorbate_name": "water", "adsorbate_formula": "H2O", "surface": "bare Cu(111)", "series": ["Adsorption of the hydrides of C, N, O and F on bare Cu(111), changing the element", "Adsorption of the hydrides of group 16 on bare Cu(111), changing the element", "Adsorption of water and the alcohols, ROH, on bare Cu(111), changing the group R", "Adsorption of OHx on bare Cu(111), changing the number of H", "Adsorption of oxidants on bare Cu(111), changing the oxidant", "Adsorption of H2O on the close-packed faces of bare metals, changing the metal", "Adsorption of H2O on bare Cu, changing the face", "Adsorption of H2O on the metals, nitrides and oxides that meet in selective deposition, changing the surface"], "definition": "The energy of the slab with one adsorbate, less those of the relaxed clean slab and the free adsorbate, so that a negative one means binding. It has no zero-point, thermal or spin–orbit term.", "slab": "The slab was cut from the bulk crystal, with 4 atomic layers. The lowest 2 are held at the bulk's places. Its cell has 64 Cu, and one adsorbate on one side, which is 1.14 per nm².", "structures": "A value beyond DFT is from single points on r²SCAN+rVV10's lattice and structures, and not at its own minimum. The structure with the adsorbate is the lowest found in which it stays whole, from poses that learned potentials proposed. Its O is bonded to 1 Cu of the surface.", "methods": {"RPA": "Exact exchange and the RPA's correlation on PBEsol's orbitals, with PAW, cutoffs of 570 eV for the orbitals and 200 eV for the response, and the DFT code's own corrections for that cutoff and for the mesh. It takes the whole slab, without spin, in a cell 22 Å high, with a shifted 2×2 mesh, and the free adsorbate in a box. The slab has Fermi–Dirac smearing of 0.1 eV.", "the functionals": "Plane-wave PAW DFT, with a dipole correction and Gaussian smearing of 0.2 eV, extrapolated to none. r²SCAN+rVV10 relaxed the slabs at a cutoff of 570 eV with a shifted 2×2 mesh, and their energies are single points with a shifted 4×4 mesh. rev-vdW-DF2, vdW-DF2 and RPBE each relaxed the lowest structure and its references again, with no search of its own (so a looser form may be lower in it) and with the slab scaled to its own lattice, at 510 eV (570 for vdW-DF2). The free adsorbate is in a box, at Γ with 0.01 eV of smearing. The DFT code's cutoffs are the middle of a smooth edge, and its single points have its search for lower electronic states. The slab's runs have no spin."}, "known_errors": {"beyond DFT": "Against 16 measured energies of NH₃ and small organic molecules on Cu, Ag, Au and Pt, RPA erred by 0.12 eV (18%) on average, and missed our marks for changes between like cases; r²SCAN+rVV10 erred by 0.22 eV (31%) in the same cases. In tests of convergence alone, a finer mesh or a higher response cutoff moved the RPA by 0.01 eV (1%) on average.", "the functionals": "Against 16 measured energies of NH₃ and small organic molecules on Cu, Ag, Au and Pt, r²SCAN+rVV10 failed our check. It missed them by 0.22 eV on average (31% of their mean), always binding too strongly, and changes between like cases by 0.22 eV (42%). The other methods' errors in the energies were 11% in rev-vdW-DF2, 34% in vdW-DF2 and 55% in RPBE (4 cases). Against the RPA on its own structures, on Cu, Ru, Mo and TiN, r²SCAN+rVV10 bound molecules more strongly by 0.42 eV on average (44%, in 38 cases), and atoms and radicals by 0.45 eV (12%, in 17). rev-vdW-DF2 did so by 21% and 13%. In 70 random cases, two searches that were at least as thorough as this one differed by over 0.05 eV in five (by up to 1.2 eV, or about 50%), and in a sixth only one of them found a minimum with the molecule whole. So a lower structure is missed in a few per cent or more. In 25 cases, 1.3 to 2 times the area moved the energy by 0.02 eV on average (1%), and 0.19 at most. On ten metallic faces two more held layers moved CO's and O's energies by 0.06 eV on average (2%), and by 0.13 at most."}, "adsorption_energy_eV": {"RPA": -0.19, "r²SCAN+rVV10": -0.43, "rev-vdW-DF2": -0.31, "vdW-DF2": -0.22, "RPBE": -0.03}, "agreement": "All the methods agree on the sign.", "structure": {"about": "In Å, from the slab's nearest atom, with z along the outward normal.", "cell_ang": [[10.07, 0.0, 0.0], [-5.035, 8.721, 0.0], [0.0, 0.0, 23.0]], "adsorbate": ["O -0.06 0.04 2.21", "H -0.93 -0.33 2.44", "H -0.11 0.98 2.44"], "nearest_atoms_of_the_slab": ["Cu 0.00 0.00 0.00", "Cu -2.54 0.00 -0.12", "Cu -1.27 2.20 -0.12", "Cu 1.26 2.20 -0.12", "Cu -1.27 -2.19 -0.12", "Cu 2.53 0.00 -0.11", "Cu 1.27 -2.19 -0.11", "Cu 0.00 4.36 -0.09", "Cu -3.78 -2.18 -0.09", "Cu -1.24 0.72 -2.11"]}, "run_times": ["the RPA on PBEsol's orbitals, in the DFT code, 2 runs (64 to 67 atoms): 107 to 120 s each on one H200.", "the RPA on PBEsol's orbitals, for the free adsorbate, in the DFT code (3 atoms): 14 s on one H200."]}